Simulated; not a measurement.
{"formula": "LiTaOsSn", "space_group": "F-43m", "property": "band gap", "method": {"name": "HSE06, without phonons or spin–orbit coupling, but for the values that name the coupling", "program": "dft", "known_error": "In our tests on 13 compounds of Ru, Rh or Os without moments, to which it gave under 2.3 eV, HSE06's gap was always wider than the measured one, by 0.35 eV on average."}, "notes": ["HSE06's band edges were sought on its k-mesh, at points where the ground state's bands lie at or near their edges, and where its own levels pointed to a narrower gap. So a place that symmetry doesn't fix is usually taken from those bands, and is only rough.", "The change that spin–orbit coupling makes to the gap is from HSE06 made self-consistent with it.", "Coordinates of k are in the reciprocal axes of the conventional cell."], "structure": {"cell": {"a": 6.32}, "sites": [["Li", "4a", 0, 0, 0], ["Ta", "4c", 0.25, 0.25, 0.25], ["Os", "4b", 0.5, 0.5, 0.5], ["Sn", "4d", 0.75, 0.75, 0.75]], "relaxed_in": "r²SCAN", "starting_structure": "a calculated one from the Open Quantum Materials Database"}, "values": {"band_gap_eV": 1.21, "gap_type": "indirect", "valence_top_at": "L", "conduction_bottom_at": "X", "least_direct_gap_eV": 2.12, "least_direct_gap_at": "near k = (0.82, 0.47, 0)", "band_gap_with_spin_orbit_eV": 1.13, "least_direct_gap_with_spin_orbit_eV": 1.81}, "ground_state": {"method": "r²SCAN", "program": "dft", "energy_above_hull_meV_per_atom": 20, "band_gap_eV": 0.83, "band_gap_with_spin_orbit_eV": 0.76, "magnetic_order": "none"}, "run_times": {"this_property": ["HSE06 single point with band energies, 2 runs (4 atoms): 7 s (4×4×4 k-mesh, bands at 1 k-point) and 11 s (6×6×6 k-mesh, bands at 5 k-points) on 16 vCPUs.", "HSE06+SOC single point with band energies (4 atoms, 4×4×4 k-mesh, bands at 1 k-point): 24 s on 16 vCPUs (Intel Xeon).", "Together these used 11 vCPU-minutes."]}}